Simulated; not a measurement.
{"fragment": "H", "formula": "H", "covered_by": "I*, 7 in the cell, or 6.8 a nm²", "face": "Ir(111)", "about": "Part of a network of reactions for the thermal atomic layer deposition of Ir on itself. The slab was cut from the crystal at rev-vdW-DF2's lattice (a = 3.859 Å), and is 11.1 Å thick, with its lowest 67% of atoms held. In rev-vdW-DF2's tests of this slab with Cl, CO and an adatom, a finer k-mesh than the energies' moved an energy of adsorption by up to 0.02 eV (1.0%), a wider cell (where the site was the same) by 0.05 eV (2.3%), and more held layers by 0.06 eV (2.9%), where the percentages are of those energies' mean size.", "method": "Plane-wave PAW DFT in our DFT code. rev-vdW-DF2 made the structures and vibrations, from starts that learned potentials proposed, and r²SCAN+rVV10, optB88-vdW and RPBE are single points on those structures. optB88-vdW is close kin to rev-vdW-DF2, so their agreement shows little. RPBE has no dispersion, so it binds large fragments too weakly, to the slab and to each other. A star marks what is adsorbed. Energies are electronic, with no zero-point energy unless they say so. PET-MAD ran with D3 dispersion. The slab is Ir96, with its lowest 64 atoms held, in a cell of 1.03 nm² by 27.5 Å, with a dipole correction. Its k-mesh is 2×2 shifted for structures and 3×3 shifted for energies, which are extrapolated from a Gaussian smearing of 0.2 eV. Each energy had a search for lower electronic states. rev-vdW-DF2's also tested for a magnet, and the other methods have spin only where it found one. In a bond or a structure the slab's atoms are marked (s) and the layer's (l), and z is from the slab's highest atom under the layer alone. Atoms count as bonded within 1.22 times the sum of their covalent radii plus 0.1 Å, and hollows of different stacking aren't told apart. Wavenumbers are with the slab held still, so by the reduced mass the stretch of a bond to one of its atoms is too low, by up to about half where that atom is much the lighter. The layer is held still too, so the stretch of a heavy atom's bond to one of its light atoms can be several times too low. The layer's copies are spectators, and whatever the equation names is added to them. Every structure has that same count, which stay whole on the slab but are arranged anew, and its energy is taken against the layer alone, as its own search arranged it, which needn't be the lowest way. What is added can squeeze the spectators into the rest of a small cell, which can cost more than on a wide face at this coverage. Only a metal atom that is added, bare or in a complex, may bond to spectators, and not if one of its ligands is their like. Any other bond to one counts as another species, and so as another step. Whether such a layer would form, or last at a process's temperature, isn't tested here.", "the_layer_alone_in_rev-vdW-DF2": {"copies_by_their_bonds": {"I to 3 Ir": 4, "I to 1 Ir": 2, "I to 2 Ir": 1}}, "known_errors": ["Against 9 binding energies of H, O and small molecules on Ru, Rh and Ir, derived from measurements, the mean absolute error was 0.33 eV (29% of the mean size) in rev-vdW-DF2, 0.49 (43%) in r²SCAN+rVV10, 0.33 (29%) in optB88-vdW and 0.29 (25%) in RPBE. In rev-vdW-DF2, all of them were too strong. RPBE's error is mostly that of NH₃ and two alkanes, which it binds too weakly or not at all. In rev-vdW-DF2, 7 differences between them of over 0.2 eV (0.61 on average) were 25% off, and 100% had the right sign. So rev-vdW-DF2 missed our pass mark (0.2 eV and 25%, with differences under 50% off and 85% right in sign). Trends between faces are barely tested. No measured case had a halogen, a precursor or a large ligand, or was on Mo or a compound.", "That check is of clean faces. Among spectators only two values were checked, water's binding among O on Ru and CO's barrier to burning among O on Rh (with 0.44 of a layer, against the measured 0.5), and the mean absolute error was 0.18 eV (20% of the mean size) in rev-vdW-DF2, 0.33 (37%) in r²SCAN+rVV10, 0.18 (21%) in optB88-vdW and 0.27 (30%) in RPBE. These are too few for a pass.", "A lower arrangement may exist. A fragment that is no step's reactant has seldom had such a start.", "Of 161 random states and tops on covered faces, a search twice as long from another seed found one lower by over 0.1 eV for 29 (18%), by 1.12 eV at most, and only a higher one for 25. It found one for 1 of the 2 that had none.", "In 14 random cases with no spin in the narrower cells, VASP's r²SCAN+rVV10 gave the saddles' heights over their two ends within 0.008 eV of this program's on average (1.0% of their mean size), and 0.04 eV at worst."], "search": "The learned potential PET-MAD relaxed 56 starts, and then 32 changes to the lowest. Another learned potential relaxed the lowest again. DFT relaxed 5 of the proposed structures.", "reaction": "0.5 H2(g) → H*", "its_energy_eV": {"covered": {"rev-vdW-DF2": -0.02, "r²SCAN+rVV10": -0.09, "optB88-vdW": 0.04, "RPBE": 0.15, "range": "0.24 eV, of values near zero (0.13 eV without RPBE)", "signs": "differ"}, "clean": {"rev-vdW-DF2": -0.5, "r²SCAN+rVV10": -0.62, "optB88-vdW": -0.47, "RPBE": -0.37}}, "rise_from_the_clean_face_eV": {"rev-vdW-DF2": 0.49, "r²SCAN+rVV10": 0.53, "optB88-vdW": 0.51, "RPBE": 0.52, "range": "0.04 eV, 8% of their mean size (0.04 eV without RPBE)", "signs": "agree"}, "in_rev-vdW-DF2": {"bonded": "H to 2 Ir", "bonded_on_the_clean_face": "H to 1 Ir", "bonds_to_the_slab_Å": {"H1–Ir(s)": [1.75, 1.76]}, "bader_charge_e": -0.06, "work_function_eV": {"the_layer_alone": 4.69, "with_it": 4.71}, "wavenumbers_cm-1": "409 1003 1441", "to_the_nearest_spectators_Å": ["H1–I(l) 2.98", "H1–I(l) 3.00", "H1–I(l) 3.16"], "structure_Å": "H1 0.00 0.00 1.03; Ir(s) 0.68 -1.21 -0.05; Ir(s) -0.72 1.17 -0.06; I(l) 2.26 1.00 2.69; I(l) -2.29 -1.00 2.69; I(l) -0.86 2.83 2.14"}, "run_times": ["a search for a fragment's layers with the learned potential PET-MAD (106 atoms): 1,643 s on 16 vCPUs (AMD EPYC).", "anneals by molecular dynamics, and relaxations with a learned potential, and not DFT (103 atoms): 100 s on one shared H100.", "relaxations with a learned potential, and not DFT, 2 runs (103 to 104 atoms): 1 to 2 s each on one shared H100.", "rev-vdW-DF2 relaxation of a slab in our DFT code, 9 runs (103 to 104 atoms): 130 to 427 s each on 16 vCPUs (AMD EPYC, Intel Xeon).", "rev-vdW-DF2 single point on a slab in our DFT code, with a search for lower electronic states, 3 runs (103 to 104 atoms): 61 to 1,096 s each on 16 vCPUs (AMD EPYC, Intel Xeon).", "a search for a fragment's poses with the learned potential PET-MAD (97 atoms): 74 s on 16 vCPUs (Intel Xeon).", "a search for a fragment's poses among spectators with the learned potential PET-MAD (104 atoms): 288 s on 16 vCPUs (Intel Xeon).", "r²SCAN+rVV10 single point on a slab in our DFT code, with a search for lower electronic states, 2 runs (103 to 104 atoms): 292 to 521 s each on 16 vCPUs (AMD EPYC).", "optB88-vdW single point on a slab in our DFT code, with a search for lower electronic states, 2 runs (103 to 104 atoms): 117 to 166 s each on 16 vCPUs (AMD EPYC, Intel Xeon).", "RPBE single point on a slab in our DFT code, with a search for lower electronic states, 2 runs (103 to 104 atoms): 71 to 174 s each on 16 vCPUs (AMD EPYC, Intel Xeon).", "rev-vdW-DF2 force constants of an adsorbate by finite differences in our DFT code (104 atoms): 160 s on 16 vCPUs (AMD EPYC)."]}